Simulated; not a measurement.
{"formula": "Y2NiPtO6", "space_group": "P2_1/c", "property": "electric field gradients and quadrupole couplings", "method": {"name": "r²SCAN+U (U = 2.4 eV on Ni)", "program": "our DFT code", "known_error": "In our tests on 74 crystals, none a known magnet or with a U, 83 quadrupole couplings lay typically 10% from the measured ones, but small ones can be far off, and in four salts with nearly degenerate d orbitals Fe's Mössbauer splittings were mostly 1.6 to 3 times too large."}, "notes": ["The gradients are for atoms at rest. Vzz is the tensor's principal value of largest size. A coupling is the size of eQVzz/h, for the isotope's tabulated quadrupole moment Q (Stone, IAEA, INDC(NDS)-0833, 2021). A site's number counts its element's sites in the structure's order.", "Spin–orbit coupling is left out, which can move the gradients at and beside Pt. In our tests it moved some heavy elements' by next to nothing, and Bi's in Bi₂Se₃ by over half.", "The gradient at Ni is less sure than the known error says. In our repeats of gradients over 0.3 × 10²¹ V/m² that passed our other checks, our DFT code's and VASP's sizes differed by over a quarter at 17 of 48 sites of Ni and 12 of 44 of Ir, against 4% of all others.", "The gradients are those of the magnetic state, whose order, uneven filling of the orbitals or slight distortion can give a site a gradient or an asymmetry that the structure's symmetry forbids. Where it makes a site's atoms differ, the largest is given. An NQR line leaves out the hyperfine field of that order, which would split it.", "The remaining notes are on the crystal's structure and ground state.", "In our tests on oxides of divalent Mn or Ni, the gap in r²SCAN with a U was mostly too narrow, by up to 1.8 eV.", "r²SCAN+U can choose the wrong magnetic order, or give one to a crystal that really has none."], "caution": "Some of these results are doubtful; see the notes after them.", "values": {"sites": {"Y": {"Vzz_1e21_V_per_m2": -8.44, "asymmetry": 0.46}, "Ni": {"Vzz_1e21_V_per_m2": -1.84, "asymmetry": 0.5, "isotope": "61Ni", "quadrupole_coupling_size_MHz": 7.22, "highest_NQR_line_MHz": 3.76}, "Pt": {"Vzz_1e21_V_per_m2": null}, "O1": {"Vzz_1e21_V_per_m2": 11.8, "asymmetry": 0.23, "Vzz_axis": "towards a neighbouring Pt", "isotope": "17O", "quadrupole_coupling_size_MHz": 7.33, "highest_NQR_line_MHz": 2.18}, "O2": {"Vzz_1e21_V_per_m2": 12.1, "asymmetry": 0.07, "Vzz_axis": "towards a neighbouring Pt", "isotope": "17O", "quadrupole_coupling_size_MHz": 7.51, "highest_NQR_line_MHz": 2.25}, "O3": {"Vzz_1e21_V_per_m2": 12.4, "asymmetry": 0.08, "Vzz_axis": "towards a neighbouring Pt", "isotope": "17O", "quadrupole_coupling_size_MHz": 7.65, "highest_NQR_line_MHz": 2.29}}}, "structure": {"cell": {"a": 5.278, "b": 5.7, "c": 9.252, "beta": 124.73}, "sites": [["Y", "4e", 0.2736, 0.078, 0.7495], ["Ni", "2a", 0, 0, 0], ["Pt", "2d", 0.5, 0, 0.5], ["O", "4e", 0.1276, 0.047, 0.2513], ["O", "4e", 0.2456, 0.6907, 0.0594], ["O", "4e", 0.3799, 0.1956, 0.0607]], "relaxed_in": "r²SCAN+U (U = 2.4 eV on Ni)", "starting_structure": "a calculated one from the Alexandria database"}, "ground_state": {"method": "r²SCAN+U", "program": "our DFT code", "energy_above_hull_meV_per_atom": 23, "magnetic_order": "ferromagnetic"}, "notes_on_the_results": {"notes": ["In 10²¹ V/m², Vzz comes out as −3.57 (asymmetry 0.89) at Pt. That isn't given as a value, since it's what is left of large parts that cancel, on which our codes have disagreed.", "By Löwdin's projections, O1's p orbital along the axis of Vzz holds 1.50 electrons, and the two across it 1.76 each on average; O2's p orbital along the axis of Vzz holds 1.50 electrons, and the two across it 1.77 each on average; O3's p orbital along the axis of Vzz holds 1.50 electrons, and the two across it 1.77 each on average. These counts move charge from anions to cations, so they compare only between sites with like neighbours, and to about 0.03 electron. In our tests such counts followed large changes of a gradient, but not always those of about 10%.", "Where the asymmetry is near 1, Vzz's sign and axis say little."]}, "run_times": {"this_property": ["Our DFT code, r²SCAN+U single point with electric field gradients (20 atoms, 192 k-points, spin-polarised): 41 s on 16 vCPUs (AMD EPYC).", "Our DFT code, r²SCAN+U single point (20 atoms, 192 k-points, spin-polarised): 49 s on 16 vCPUs (AMD EPYC).", "Together these used 24 vCPU-minutes."]}}